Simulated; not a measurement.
{"reaction": "CI → C + I", "what": "Loss of I from carbon monoiodide as a radical, in the gas", "about": "Each species is calculated as one uncharged molecule in vacuum, in its lowest form found, whatever its form in a real solid, liquid or vapour. Molecules are chosen to fill series, and some have never been made.", "series": ["Loss of I from MI as a radical, in the gas", "Loss of X from CX as a radical, in the gas", "Loss of I from CIₙ as a radical, in the gas"], "method": {"program": "The DFT code, in Gaussian basis sets, with all electrons and scalar relativity (X2C).", "structures": "Shapes, conformers and spins were searched with the learned potential OrbMol-v2. The lowest few of each spin were then relaxed in PBE0-D3(BJ), which also gave the harmonic vibrations. That used x2c-TZVPPall on C and H, and the energies' basis on other atoms.", "energies": "Single points on those structures, each with a search for lower electronic states, in x2c-TZVPPall (quadruple zeta from K on) with added diffuse functions, and with no counterpoise correction. Open shells are unrestricted, and so is a singlet where that lowers it. Each species has the spin that is lowest in ωB97M-V, which is the main method. ωB97M(2) is a double hybrid.", "CCSD(T)": "On restricted Hartree–Fock orbitals, in x2c-TZVPPall, plus MP2's change on going to x2c-QZVPPall with added diffuse functions. Hf to Hg instead have cc-pwCVTZ-PP and cc-pwCVQZ-PP, with core potentials. The valence is correlated, with any shells just under it, and the rest is frozen. It isn't extrapolated to a complete basis.", "thermal_terms": "An ideal gas at 1 bar, of rigid rotors with PBE0-D3(BJ)'s unscaled harmonic vibrations. The entropy of modes under about 100 cm⁻¹ is damped by Grimme's formula. Only one conformer counts, so entropies and free energies of floppy molecules are rough. All the methods share these terms, and the spin–orbit shift.", "charges_and_bond_orders": "Intrinsic charges and spin populations come from the DFT code's own form of intrinsic atomic orbitals, and bond orders are Wiberg–Mayer indices in similar orbitals.", "spin_orbit_coupling": "Its shift is that of self-consistent two-component PBE0, in a triple-zeta basis with spin–orbit core potentials on heavy atoms. A light degenerate radical has its first-order lowering instead, and a free F, Cl or Br atom has its hydride's shift plus that lowering (an atom's from the DFT code's built-in PBE atom)."}, "check_against_measurements": "On 36 measured main-group bond enthalpies (nearly all to H, halogens or alkyls, and none of them to Ga or In), ωB97M-V is off by a mean of 10 kJ/mol (3.1%), and passes the marks that were set beforehand. Its changes between like molecules are 18% off, and 40 of the 40 clear ones have the right sign. The other methods' mean errors are PBE0-D3(BJ) 4.7% on 39, r²SCAN-D4 5.4% on 39, ωB97M(2) 3.3%, CCSD(T) 3.3% on 38. Cases that the two ωB97M functionals were probably fitted to don't count for those.", "check_of_the_search": "Of 139 random reactions that were searched again, with 2.5 times the effort and other random starts, 0 of 263 species and 2 of 32 saddles came out over 4 kJ/mol lower. The largest fall in a barrier was 41 kJ/mol (13%). The reaction enthalpies moved by a mean of 0.1 kJ/mol (0.04%). That leaves out 1 whose repeat hadn't ended.", "products_less_reactants": {"enthalpy_at_298_K_kJ_per_mol": {"ωB97M-V": 251.7, "PBE0-D3(BJ)": 282.2, "r²SCAN-D4": 283.4, "ωB97M(2)": 256.8, "CCSD(T)": 262.0}, "agreement": "The 5 values agree on its sign. They span 32 kJ/mol, or 13% of ωB97M-V's.", "its_parts_kJ_per_mol": {"ωB97M-V electronic energy": 272.8, "spin–orbit shift": -20.8, "PBE0-D3(BJ) zero-point energy": -3.9, "heating to 298 K": 3.6}, "PBE0-D3(BJ)_entropy_at_298_K_J_per_mol_K": 100, "ωB97M-V_Gibbs_energy_at_1_bar_kJ_per_mol": {"298 K": 222, "500 K": 201, "700 K": 181}, "D3(BJ)_dispersion's_part_of_PBE0's_value_kJ_per_mol": 2.8}, "the_broken_bond_in_PBE0-D3(BJ)": {"ligand": "I", "distances_Å": {"C–I": 2.02}, "bond_order": 1.71, "relaxed_force_constant_N_per_m": 274, "ligand's_intrinsic_charge_e": 0.33, "ligand's_Bader_charge_e": 0.2, "electronic_energy_to_part_the_unrelaxed_fragments_kJ_per_mol": 303, "their_relaxation_afterwards_kJ_per_mol": {"the rest": 0, "the ligand": 0}}, "ceilings_on_the_rate": {"method": "A rough ceiling, as no path was searched: the equilibrium constant, times the rate at which the two products would rejoin if every collision of hard spheres 5 Å across did so, and at most kT/h. A barrier to rejoining, a change of spin or the need to line up makes the real rate lower, perhaps by powers of ten. It's the forward rate alone, in the high-pressure limit, so a small molecule at a reactor's pressure can be far slower, and a surface far faster. The rates aren't checked against measurements, and an error of 10 kJ/mol changes one 8-fold at 300 °C. The methods share their entropies, whose error can be tenfold too, and isn't in the spread.", "200 °C": {"log10_of_the_rate_per_s": {"ωB97M-V": -12.5, "PBE0-D3(BJ)": -15.8, "r²SCAN-D4": -16.0, "ωB97M(2)": -13.0, "CCSD(T)": -13.6}, "spread_across_methods_in_powers_of_ten": 3.5, "in_ωB97M-V": {"set_by": "the products' parting", "ΔH_kJ_per_mol": 252, "log10_of_the_prefactor_of_exp(−ΔH/RT)_per_s": 15.4}}, "300 °C": {"log10_of_the_rate_per_s": {"ωB97M-V": -7.7, "PBE0-D3(BJ)": -10.4, "r²SCAN-D4": -10.5, "ωB97M(2)": -8.1, "CCSD(T)": -8.6}, "spread_across_methods_in_powers_of_ten": 2.9, "in_ωB97M-V": {"set_by": "the products' parting", "ΔH_kJ_per_mol": 253, "log10_of_the_prefactor_of_exp(−ΔH/RT)_per_s": 15.4}}, "400 °C": {"log10_of_the_rate_per_s": {"ωB97M-V": -4.3, "PBE0-D3(BJ)": -6.6, "r²SCAN-D4": -6.7, "ωB97M(2)": -4.7, "CCSD(T)": -5.1}, "spread_across_methods_in_powers_of_ten": 2.5, "in_ωB97M-V": {"set_by": "the products' parting", "ΔH_kJ_per_mol": 253, "log10_of_the_prefactor_of_exp(−ΔH/RT)_per_s": 15.4}}}, "species": [{"species": "CI", "name": "carbon monoiodide", "formula": "CI", "spin": "doublet", "⟨S²⟩_in_ωB97M-V": 0.76, "spins_tried": ["doublet", "quartet"], "starts_relaxed": {"by the learned potential": 18, "by DFT, until clearly higher": 2}, "in_PBE0-D3(BJ)": {"bonds_to_the_centre": [{"ligand": "I", "count": 1, "distances_Å": {"C–I": 2.02}, "bond_order": 1.71, "relaxed_force_constant_N_per_m": 274, "ligand's_intrinsic_charge_e": 0.33}], "centre's_charge_e": {"intrinsic": -0.33, "Bader": -0.2}, "centre's_intrinsic_spin_population": 0.96, "dipole_moment_D": 1.75, "highest_filled_level_eV": -6.43, "orbital_gap_eV": 2.78, "zero_point_energy_kJ_per_mol": 3.9, "entropy_at_298_K_J_per_mol_K": 239, "strongest_harmonic_infrared_bands_[cm⁻¹,km/mol]": [[652, 73]], "atoms_Å": "C 0.000 0.000 0.000; I 1.589 -0.164 -1.236"}}, {"species": "C", "name": "carbon atom", "formula": "C", "spin": "triplet", "⟨S²⟩_in_ωB97M-V": 2.002, "spins_tried": ["singlet", "triplet"], "electronic_energies_of_other_low_spins_over_this_one_kJ_per_mol": {"broken-symmetry singlet (a mixture of spins, with ⟨S²⟩ = 1.00 in ωB97M-V)": {"ωB97M-V": 63.8, "PBE0-D3(BJ)": 39.5, "r²SCAN-D4": 50.2, "ωB97M(2)": 69.1}}, "in_PBE0-D3(BJ)": {"centre's_intrinsic_spin_population": 2.0, "dipole_moment_D": 0.0, "highest_filled_level_eV": -7.64, "orbital_gap_eV": 3.62, "zero_point_energy_kJ_per_mol": 0.0, "entropy_at_298_K_J_per_mol_K": 158, "atoms_Å": "C 0.000 0.000 0.000"}}, {"species": "I", "name": "iodine atom", "formula": "I", "smiles": "[I]", "spin": "doublet", "⟨S²⟩_in_ωB97M-V": 0.753}], "run_times": ["search over shapes, conformers and spins, with the learned potential OrbMol-v2 (2 atoms): 11 s on 4 vCPUs (AMD EPYC).", "PBE0-D3(BJ) relaxations and vibrations, in the DFT code, 3 runs (1 to 2 atoms): 6 to 64 s each on 4 vCPUs (AMD EPYC).", "single points in four functionals, with PBE0's charges and bond orders, in the DFT code, 4 runs (1 to 2 atoms): 7 to 38 s each on 4 vCPUs (AMD EPYC).", "PBE0 single points without and with spin–orbit coupling, in the DFT code, 3 runs (1 to 2 atoms): 4 to 13 s each on 4 vCPUs (AMD EPYC).", "CCSD(T) in a triple-zeta basis, and MP2 in a quadruple-zeta one, in the DFT code, 3 runs (1 to 2 atoms): 5 to 17 s each on 4 vCPUs (AMD EPYC).", "PBE0-D3(BJ) single points of the two unrelaxed fragments, in the DFT code (1 atoms): 5 s on 4 vCPUs (AMD EPYC)."]}